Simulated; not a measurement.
{"formula": "TbMoB4", "space_group": "Pbam", "property": "lattice thermal conductivity", "of": {"temperature_K": 600}, "method": {"name": "the phonons' Boltzmann equation with three-phonon, four-phonon and isotope scattering, and wave-like tunnelling between branches, on forces from r²SCAN", "program": "Our DFT code, phono3py 4.13 and FourPhonon 1.3, with our own scripts for the force constants", "known_error": "In our test of r²SCAN near 300 K on 44 crystals that are bonded in three dimensions, it lay typically 13% above single crystals' measured values and 50% above polycrystals', and one in ten was off by a factor of 2."}, "notes": ["The conductivity is a mean over directions, for the perfect lattice as it is at 0 K, whether or not that survives to this temperature.", "The force constants were fitted to the forces in 58 randomly displaced supercells, with Born charges found by perturbation theory in our DFT code with r²SCAN.", "The strongest bonds set the cubic forces' share, which says little of a loosely held atom.", "The carriers' medians are weighted by the heat that each mode carries, and that of the free path needn't be the product of the other two. These medians follow whichever modes still carry the heat, so more scattering can raise them.", "Branches are counted from the lowest at each wavevector.", "The phonons' mesh has 273 wavevectors, and a listed mode's share of the heat is that of all its equivalent wavevectors together. The modes nearest Γ also stand for the longer waves that the mesh misses, so their shares, and those of the lowest frequencies, depend on the mesh.", "Tunnelling between branches is in the conductivity, and is left out of the shares of the heat and of the medians.", "The crystal is taken as perfectly ordered, and any mixing of its elements on one kind of site, as in a solid solution, would usually lower the conductivity, and greatly if their masses differ widely.", "The 4f levels of Tb, which scatter phonons and hold heat in a real crystal, are left out.", "Wavevectors q are in the reciprocal axes of the conventional cell.", "Our tests of these vibrations against measurement had no crystal with a partly filled 4f shell in the core.", "The remaining notes are on the crystal's structure and ground state.", "Tb is calculated as trivalent, with its 4f electrons held in the core, so their moment and levels are left out. Its PAW file is pslibrary's, regenerated with an added f projector that was set by agreement with VASP.", "In an intermetallic compound, boride, carbide or silicide of a transition metal, the gap in r²SCAN can be too wide as well as too narrow."], "structure": {"cell": {"a": 6.028, "b": 11.65, "c": 3.631}, "sites": [["Tb", "4g", 0.1269, 0.1496, 0], ["Mo", "4g", 0.1283, 0.4171, 0], ["B", "4h", 0.0243, 0.693, 0.5], ["B", "4h", 0.1137, 0.5472, 0.5], ["B", "4h", 0.1342, 0.9681, 0.5], ["B", "4h", 0.2146, 0.8142, 0.5]], "relaxed_in": "r²SCAN", "starting_structure": "a calculated one from the Materials Project"}, "values": {"conductivity_W_per_m_K": 13, "conductivity_by_axis_W_per_m_K": {"a": 12, "b": 12, "c": 16}, "isotopically_pure_conductivity_W_per_m_K": 14, "conductivity_in_100_nm_grains_W_per_m_K": 7.0, "conductivity_by_axis_within_one_100_nm_grain_W_per_m_K": {"a": 7.1, "b": 6.5, "c": 7.3}, "frequency_below_which_heat_is_carried_in_100_nm_grains_cm-1": {"50%": 108, "90%": 430}, "percent_of_heat_by_the_lowest_three_branches_in_100_nm_grains": 55, "lattice_thermal_diffusivity_mm2_per_s": 3.8, "isochoric_heat_capacity_MJ_per_m3_K": 3.45, "heat_carriers": {"median_free_path_nm": 87, "median_speed_km_per_s": 4.3, "median_lifetime_ps": 19, "percent_of_heat_capacity_that_carries_half_the_heat": 0.45}, "frequency_below_which_heat_is_carried_cm-1": {"50%": 87, "90%": 189}, "percent_of_heat_by_frequency_cm-1": {"0 to 50": 10, "50 to 100": 53, "100 to 150": 24, "150 to 200": 3, "200 to 250": 3, "250 to 300": 0, "300 to 350": 0, "350 to 400": 1, "400 to 450": 2, "over 450": 4}, "percent_of_heat_by_branch": {"1": 23, "2": 20, "3": 29, "4": 4, "5": 6, "6": 1, "7 to 72": 16}, "modes_that_carry_the_most_heat": [{"branch": 3, "at": "q = (0, 0, 1/13)", "equivalent_wavevectors": 2, "frequency_cm-1": 51, "speed_km_per_s": 7.0, "lifetime_ps": 150, "percent_of_heat": 9.9}, {"branch": 1, "at": "q = (1/7, 0, 1/13)", "equivalent_wavevectors": 4, "frequency_cm-1": 50, "speed_km_per_s": 4.5, "lifetime_ps": 62, "percent_of_heat": 3.4}, {"branch": 3, "at": "q = (0, 1/3, 0)", "equivalent_wavevectors": 2, "frequency_cm-1": 72, "speed_km_per_s": 6.8, "lifetime_ps": 28, "percent_of_heat": 2.9}, {"branch": 2, "at": "q = (1/7, 0, 0)", "equivalent_wavevectors": 2, "frequency_cm-1": 41, "speed_km_per_s": 5.0, "lifetime_ps": 71, "percent_of_heat": 2.8}, {"branch": 1, "at": "q = (0, 1/3, 1/13)", "equivalent_wavevectors": 4, "frequency_cm-1": 56, "speed_km_per_s": 4.4, "lifetime_ps": 41, "percent_of_heat": 2.6}, {"branch": 3, "at": "q = (0, 1/3, 1/13)", "equivalent_wavevectors": 4, "frequency_cm-1": 88, "speed_km_per_s": 6.0, "lifetime_ps": 20, "percent_of_heat": 2.4}, {"branch": 2, "at": "q = (0, 1/3, 0)", "equivalent_wavevectors": 2, "frequency_cm-1": 49, "speed_km_per_s": 4.8, "lifetime_ps": 46, "percent_of_heat": 2.3}, {"branch": 3, "at": "q = (1/7, 0, 1/13)", "equivalent_wavevectors": 4, "frequency_cm-1": 79, "speed_km_per_s": 6.6, "lifetime_ps": 19, "percent_of_heat": 2.2}], "heat_capacity_weighted_anharmonic_linewidth_percent_of_frequency": 1.0, "cubic_forces_at_classical_thermal_displacements_percent_of_harmonic": 16, "four_phonon_percent_of_heat_carrying_phonons_scattering": 3, "tunnelling_percent_of_conductivity": 3}, "ground_state": {"method": "r²SCAN", "program": "our DFT code", "energy_above_hull_meV_per_atom": 0, "magnetic_order_without_4f_moments": "none"}, "notes_on_the_results": {"notes": ["The conductivity would be 3% higher without four-phonon scattering, and unchanged in the relaxation-time approximation.", "Our own correction for the longest sound waves, which phono3py's mesh samples poorly, gives 17% of the conductivity.", "The grains' walls are taken to scatter every phonon. The conductivity in grains includes 0.45 W/(m K) of tunnelling, which was calculated again with the walls' scattering added to the modes' widths. The values by axis within one grain include tunnelling.", "Tunnelling isn't calculated again for the mean values without four-phonon scattering and with one isotope of each element, but is held at 0.45 W/(m K).", "By the fitted force constants, the lowest optical mode at Γ is 109 cm⁻¹, moving the atoms mostly along a, with 72% of its kinetic energy on Tb and 23% on Mo; and the lowest mode of the waves that double the cell, at q = (0, 1/2, 0), is 70 cm⁻¹, moving the atoms mostly along a, with 62% of its kinetic energy on Tb, 27% on Mo and 10% on B. A mode can be low because its atoms are heavy, so these shares needn't show which atom is held most loosely.", "A separate calculation of its harmonic spectrum, by frozen waves, found no imaginary mode at its own wavevectors."]}, "run_times": {"this_property": ["Drawing of randomly displaced supercells: 3 s on 4 vCPUs (Intel Xeon).", "Our DFT code, r²SCAN single point, 62 runs: from 13 s (72 atoms, 24 k-points) to 96 s (120 atoms, 36 k-points) on 16 vCPUs, summing to 36 min.", "Our DFT code, r²SCAN DFPT permittivity and Born charges with their ground state (24 atoms, 162 k-points, 400-point k-mesh for the field's response in a reduced basis): 8.6 min on 16 vCPUs (Intel Xeon).", "Our DFT code, r²SCAN DFPT permittivity and Born charges with their ground state (24 atoms, 616 k-points, 9,504-point k-mesh for the field's response in a reduced basis): 24 min on 32 vCPUs (Intel Xeon).", "phono3py and FourPhonon, phonon Boltzmann transport with three-phonon scattering and randomly sampled four-phonon processes, after a fit of force constants to given forces (24 atoms, 273 three-phonon q-points): 5.5 min on 16 vCPUs (Intel Xeon).", "Together these used 26 vCPU-hours."]}}